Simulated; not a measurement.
{"formula": "SrGeWO6", "space_group": "P312", "property": "surface energy and band edges", "of": {"face": "(1 1 -2 2)", "termination": "half a plane of O, with O at 0.31 Å, half a plane of O at 1.05 Å and SrGeW at 1.46 Å beneath it as cut"}, "method": {"name": "r²SCAN on a slab, with HSE06 for the band edges that are marked so", "program": "dft", "known_error": "In our tests on ten faces, ionisation energies were on average 0.4 eV off in HSE06 and 0.8 in r²SCAN, and up to 1.1 and 1.7 too low (MgO), and seven faces' affinities 0.3 and 0.4 eV off on average, and up to 0.9 and 1.2; the surface energy is untested."}, "notes": ["The band edges are the crystal's own, and leave out the face's states in the gap.", "The cut isn't flat, but goes round some atoms.", "The cut breaks 9.2 Sr–O (2.55 Å) and 6.1 Ge–O (1.90 Å) bonds per nm², for the two new faces together.", "The slab is bare and stoichiometric. A learned potential (PET-OMat) chose its cut and starting positions, from which r²SCAN relaxed it, with its middle held. A reconstruction may have been missed.", "The values leave out spin–orbit coupling.", "The remaining notes are on the crystal's structure and ground state.", "In a wide-gap oxide of Ti, V, Nb, Ta, Mo or W, the gap in r²SCAN is typically 0 to 15% below the measured edge of absorption, by our tests."], "values": {"surface_energy_J_per_m2": 0.77, "ionisation_energy_eV": 8.38, "electron_affinity_eV": 5.38, "ionisation_energy_hse06_eV": 9.19, "electron_affinity_hse06_eV": 5.14, "gap_at_face_eV": 2.26, "filled_surface_states_above_valence_top_eV": 0.75, "tensile_surface_stress_averaged_over_directions_N_per_m": 0.8, "outer_atoms_move_out_from_slab_middle_A": {"O": 0.33}}, "structure": {"cell": {"a": 5.102, "c": 5.355}, "sites": [["Sr", "1a", 0, 0, 0], ["Ge", "1d", "1/3", "2/3", 0.5], ["W", "1f", "2/3", "1/3", 0.5], ["O", "6l", 0.0035, 0.3885, 0.6994]], "relaxed_in": "r²SCAN", "starting_structure": "a calculated one from the Open Quantum Materials Database", "slab": {"atoms": 81, "thickness_A": 16.6, "surface_cell": {"a": 7.4, "b": 8.84, "gamma": 90.0}}}, "ground_state": {"method": "r²SCAN", "program": "dft", "energy_above_hull_meV_per_atom": 90, "magnetic_order": "none"}, "run_times": {"this_property": ["The learned potential PET-OMat, first guess at the structure, which DFT may not use (9 atoms): 8 s on 4 vCPUs (Intel Xeon).", "The learned potential PET-OMat, screening and relaxations of candidate slabs, 4 runs (at most 128 atoms): from 93 s (1 face) to 9.1 min (13 faces) on 16 vCPUs (AMD EPYC), summing to 15 min.", "r²SCAN relaxation in a fixed cell, 7 runs (cell with vacuum): from 32 s (36 atoms, 6 k-points, 11 steps) to 1.9 min (54 atoms, 6 k-points, 11 steps) on 16 vCPUs, summing to 7.6 min.", "r²SCAN single point, 11 runs: from 17 s (36 atoms, 12 k-points, cell with vacuum) to 3.2 min (45 atoms, 88 k-points, cell with vacuum) on 16 vCPUs, summing to 8.8 min.", "r²SCAN single point, 6 runs: from 8 s (9 atoms, 120 k-points) to 26 s (54 atoms, 4 k-points, cell with vacuum) on 4 vCPUs (AMD EPYC), summing to 1.8 min.", "r²SCAN single point with band energies, 3 runs (cell with vacuum): from 58 s (54 atoms, 12 k-points, bands at 22 k-points) to 1.8 min (81 atoms, 9 k-points, bands at 16 k-points) on 16 vCPUs (Intel Xeon), summing to 4.4 min.", "r²SCAN single point with band energies (9 atoms, 4×4×4 k-mesh, bands at 1 k-point): 8 s on 4 vCPUs (AMD EPYC).", "HSE06 single point with band energies (9 atoms, 4×4×4 k-mesh, bands at 1 k-point): 17 s on 16 vCPUs (AMD EPYC).", "HSE06 single point, 3 runs (cell with vacuum): from 59 s (54 atoms, 4 k-points) to 1.8 min (54 atoms, 6 k-points) on 16 vCPUs, summing to 3.9 min.", "Together these used 11 vCPU-hours.", "These runs were for 5 cuts of its faces together."]}}